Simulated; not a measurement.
{"material": "amorphous SiO₂/largely crystalline HfO₂ with an oxide layer of 50% Tb and 50% Tm", "family": "dipole layers between amorphous silica and largely crystalline hafnia", "design": {"dopant": "Tb", "codopant": "Tm", "share": 50}, "added_cations_1e14_per_cm2": {"Tb": 3.63, "Tm": 3.63}, "method": "Learned potentials made this structure. NEP89 quenched the two films, and PET-MAD relaxed them, and then, with every mass set to 25 u, melted the middle of the stack at 5000 K, held it at 3200 K for 4.5 ps, cooled it to 1400 K in 9 ps and then to 100 K, and relaxed it. r²SCAN in our DFT code at 500 eV (PAW, Γ point, dipole correction) then relaxed it for up to 12 steps, towards 0.12 eV/Å. Atoms tagged 0 stayed where the potentials put them, and those tagged 2 moved as one body. The undoped stacks' and crystalline oxides' values were calculated beforehand in our DFT code, with the same PAW files. A threshold shift is the vacuum step of a blank, which is the same stack with a layer of HfO₂, less this stack's. The learned potential is poor for open 4f shells, so it melted Y in place of Tb, and only the DFT relaxation tells the two apart. There Tb is trivalent, with its 4f electrons held in the core, so their levels are left out of the gap. The learned potential is poor for open 4f shells, so it melted Lu in place of Tm, and only the DFT relaxation tells the two apart. There Tm is trivalent, with its 4f electrons held in the core, so their levels are left out of the gap.", "check_against_measurements": "This method missed its check: for six elements, differences between mean shifts were 0.32 V off, where 0.25 was allowed and predicting no change gives 0.44. That supports a large change's direction, and not its size. The other quantities are unchecked. No measured shift was compared for Tb. No measured shift was compared for Tm.", "limits": "There is no silicon channel, gate metal or fixed charge, and the layer was put at the interface by hand. The potentials have no explicit long-range electrostatics. PET-MAD's energies favour large dipoles more than r²SCAN's do, so it probably exaggerates differences between layers. The slab's free faces can set its gap. The melt's height is fixed by an assumed volume for each oxide, which the added thickness mostly repeats.", "note": "This is one small glass. Its step scatters from glass to glass by 0.6 to 1.2 V, depending on the layer, so only the mean of many is a prediction. A state's shares are as our DFT code divides it among the atoms, and another division would give other shares.", "caution": "Some of these results are doubtful; see the notes after them.", "zero_of_the_shifts": "The blank only adds HfO₂ to HfO₂, which should shift nothing, yet its vacuum step lies 0.26 ± 0.05 V from that of the stack with no layer, for an unknown cause. So the zero of these shifts is unsure by about that much, and those from the blank were mostly more negative than the measured ones.", "threshold_shift_of_all_cells_V": {"mean": -0.295, "standard_error": 0.077, "cells": 128, "mean_from_the_stack_with_no_layer": -0.03}, "r2SCAN": {"vacuum_step_hafnia_less_silica_eV": -1.513, "slab_gap_eV": 4.138, "highest_filled_state_shares": {"O": 0.95, "Si": 0.0, "Hf": 0.05, "Tb": 0.0, "Tm": 0.0}, "lowest_empty_state_shares": {"O": 0.37, "Si": 0.0, "Hf": 0.62, "Tb": 0.0, "Tm": 0.0}, "threshold_shift_V": 0.423, "largest_force_left_eV_per_angstrom": 0.099, "dopants": {"Tb": {"effective_coordination_number": 4.94, "oxygen_bond_angstrom": 2.241, "share_of_its_oxygens_on_Si": 0.57, "share_of_its_oxygens_on_Hf": 0.43}, "Tm": {"effective_coordination_number": 5.44, "oxygen_bond_angstrom": 2.219, "share_of_its_oxygens_on_Si": 0.39, "share_of_its_oxygens_on_Hf": 0.56}}, "Si_O_Si_bridges": 42, "oxygens_on_one_Si": 12, "O_O_bonds": 0}, "structure_from_the_learned_potentials": {"cell_angstrom": [10.5, 10.5, 29.0], "elements": "O O O Si O O Si Si O O O O O O Si O O Si Si O O O Si O O Si Si Si Si O O O Si Si O O O O O O O O O Si O Si O O O O O O Si Si Si O Si O Si O Si O O Si O Si Si O O O O O O O Hf Hf O O O Hf O O O Hf O Hf Hf O O O O Hf O Hf O O Hf O Hf O Hf O O Hf O Hf O O O O O O Hf O O O O Hf Hf Hf O O O O O Hf O Hf O O O Hf Hf Hf O O Hf O Hf O O O O O O Tb O Tb Tm O Tm O O Tm O Tm Tb Tb O O O O O O", "tags": "01010100010011000111100111110000001010000111001100110011100000001111001121211112211112222111111121111222212212222111221122211112121121122122112111111111111111111111", "positions_angstrom": [[1.491, 1.993, 8.673], [2.052, 4.101, 10.291], [9.067, 2.102, 5.167], [2.372, 10.232, 15.017], [9.126, 8.83, 7.325], [7.847, 6.194, 10.232], [10.117, 4.784, 8.049], [3.852, 3.66, 6.336], [1.049, 8.034, 7.392], [5.626, 8.277, 9.762], [8.272, 7.332, 5.324], [5.706, 0.946, 7.894], [7.388, 2.239, 9.484], [0.306, 10.125, 8.885], [5.2, 6.271, 6.951], [8.322, 10.027, 5.13], [3.523, 3.583, 7.896], [1.067, 0.769, 9.742], [7.061, 5.201, 11.236], [2.069, 5.986, 12.313], [7.132, 8.921, 12.141], [2.605, 4.09, 5.424], [10.39, 8.672, 8.327], [2.418, 0.105, 10.392], [9.73, 6.703, 11.936], [7.365, 2.34, 11.085], [6.199, 9.304, 10.882], [2.303, 4.486, 11.907], [1.323, 4.971, 5.798], [8.034, 4.657, 5.521], [4.728, 7.453, 5.945], [4.507, 6.543, 8.398], [7.152, 0.854, 8.645], [3.943, 8.838, 6.241], [3.113, 8.07, 10.21], [4.949, 4.838, 6.246], [10.079, 5.066, 9.65], [9.481, 3.463, 7.345], [6.614, 1.457, 5.448], [8.233, 0.871, 7.426], [0.058, 4.29, 5.059], [7.056, 10.286, 9.856], [5.826, 2.321, 11.701], [4.201, 7.975, 9.036], [1.112, 4.947, 7.426], [1.286, 8.006, 5.779], [1.437, 3.541, 12.939], [3.95, 2.469, 10.018], [4.82, 10.1, 5.814], [6.773, 6.34, 7.212], [8.03, 3.809, 11.456], [10.011, 7.739, 9.576], [9.26, 3.594, 5.728], [5.319, 1.043, 6.304], [2.662, 3.06, 9.162], [2.296, 0.804, 13.774], [4.802, 3.419, 10.998], [9.29, 6.03, 7.41], [9.034, 8.709, 5.7], [0.013, 8.662, 5.051], [8.076, 6.075, 6.328], [2.578, 8.879, 5.39], [1.52, 6.485, 5.302], [8.101, 0.973, 5.803], [4.015, 10.111, 15.253], [3.083, 9.362, 11.2], [9.457, 6.449, 10.363], [0.218, 1.43, 10.903], [3.565, 8.89, 7.82], [4.25, 2.17, 5.908], [1.384, 8.948, 15.174], [4.696, 9.906, 11.481], [6.907, 5.331, 23.243], [0.311, 1.837, 21.174], [4.195, 5.568, 23.343], [4.606, 9.33, 19.418], [9.627, 1.687, 14.241], [0.066, 7.323, 19.97], [6.277, 0.478, 14.173], [4.312, 1.665, 23.382], [8.219, 0.216, 23.385], [2.362, 8.948, 12.537], [7.312, 3.678, 20.119], [1.492, 7.169, 18.538], [0.045, 7.283, 17.057], [6.976, 7.258, 22.556], [1.413, 3.524, 21.773], [5.273, 7.281, 23.776], [10.493, 3.448, 23.362], [8.39, 1.194, 20.962], [8.095, 10.405, 15.918], [9.505, 5.37, 16.395], [10.493, 5.011, 18.388], [9.64, 8.871, 16.107], [8.359, 1.756, 18.318], [7.934, 7.616, 15.921], [9.569, 9.038, 23.178], [2.374, 3.879, 19.986], [1.571, 3.739, 18.085], [6.099, 0.281, 19.838], [6.502, 2.134, 19.012], [8.035, 8.016, 23.949], [8.322, 6.141, 21.412], [9.185, 5.068, 22.936], [5.702, 1.914, 21.949], [1.921, 0.118, 18.113], [2.726, 2.074, 22.3], [4.905, 5.355, 21.528], [5.129, 7.096, 19.084], [2.341, 4.98, 22.78], [2.99, 10.457, 23.542], [8.494, 8.972, 21.467], [6.397, 3.836, 21.794], [5.463, 5.842, 16.351], [3.448, 9.559, 21.152], [0.681, 1.938, 18.449], [10.268, 6.728, 23.422], [4.184, 8.895, 23.012], [6.441, 7.097, 17.353], [9.779, 0.83, 19.448], [4.642, 3.615, 23.857], [5.503, 10.476, 23.502], [8.03, 3.255, 22.841], [8.226, 1.318, 11.912], [2.548, 6.646, 20.36], [9.27, 5.915, 19.698], [3.742, 0.501, 18.698], [9.396, 1.76, 22.719], [1.807, 0.772, 16.195], [0.217, 0.31, 23.33], [8.128, 3.968, 16.195], [5.971, 0.025, 16.1], [6.839, 0.075, 21.876], [4.022, 5.418, 19.517], [2.945, 3.26, 16.813], [2.888, 7.308, 23.238], [1.698, 0.178, 21.809], [2.668, 5.637, 17.974], [1.305, 6.785, 22.031], [5.81, 8.729, 21.609], [1.024, 10.288, 19.926], [10.5, 5.0, 21.302], [0.847, 8.754, 22.145], [5.094, 3.777, 18.77], [8.048, 6.185, 18.17], [4.45, 1.084, 13.272], [9.842, 6.09, 14.585], [10.003, 2.712, 12.374], [8.257, 0.043, 13.586], [3.857, 3.994, 12.149], [2.048, 2.678, 14.933], [5.776, 9.076, 17.506], [9.497, 8.844, 14.027], [8.185, 7.104, 13.561], [6.807, 5.791, 12.675], [9.17, 2.15, 16.283], [0.945, 7.493, 13.308], [5.024, 3.729, 16.36], [5.771, 4.579, 10.432], [5.98, 1.757, 17.047], [2.698, 8.718, 18.293], [10.171, 10.069, 17.725], [0.328, 3.703, 16.212], [4.184, 2.73, 14.599]]}, "structure_after_r2SCAN": {"cell_angstrom": [10.5, 10.5, 29.0], "elements": "O O O Si O O Si Si O O O O O O Si O O Si Si O O O Si O O Si Si Si Si O O O Si Si O O O O O O O O O Si O Si O O O O O O Si Si Si O Si O Si O Si O O Si O Si Si O O O O O O O Hf Hf O O O Hf O O O Hf O Hf Hf O O O O Hf O Hf O O Hf O Hf O Hf O O Hf O Hf O O O O O O Hf O O O O Hf Hf Hf O O O O O Hf O Hf O O O Hf Hf Hf O O Hf O Hf O O O O O O Tb O Tb Tm O Tm O O Tm O Tm Tb Tb O O O O O O", "tags": "01010100010011000111100111110000001010000111001100110011100000001111001121211112211112222111111121111222212212222111221122211112121121122122112111111111111111111111", "positions_angstrom": [[1.491, 1.993, 8.673], [2.003, 4.163, 10.184], [9.067, 2.102, 5.167], [2.307, 10.264, 14.841], [9.126, 8.83, 7.325], [7.813, 6.257, 10.071], [10.117, 4.784, 8.049], [3.852, 3.66, 6.336], [1.049, 8.034, 7.392], [5.654, 8.277, 9.703], [8.272, 7.332, 5.324], [5.706, 0.946, 7.894], [7.325, 2.273, 9.431], [0.298, 10.131, 8.87], [5.2, 6.271, 6.951], [8.322, 10.027, 5.13], [3.523, 3.583, 7.896], [1.067, 0.765, 9.728], [6.996, 5.283, 11.067], [1.937, 6.1, 12.109], [7.139, 8.915, 12.088], [2.605, 4.09, 5.424], [10.39, 8.672, 8.327], [2.412, 0.086, 10.371], [9.612, 6.692, 11.884], [7.301, 2.449, 11.021], [6.209, 9.298, 10.828], [2.263, 4.608, 11.769], [1.323, 4.971, 5.798], [8.034, 4.657, 5.521], [4.728, 7.453, 5.945], [4.507, 6.543, 8.398], [7.152, 0.854, 8.645], [3.943, 8.838, 6.241], [3.131, 8.049, 10.202], [4.949, 4.838, 6.246], [10.047, 5.052, 9.651], [9.481, 3.463, 7.345], [6.614, 1.457, 5.448], [8.233, 0.871, 7.426], [0.058, 4.29, 5.059], [7.094, 10.283, 9.842], [5.783, 2.456, 11.671], [4.209, 7.976, 9.022], [1.112, 4.947, 7.426], [1.286, 8.006, 5.779], [1.444, 3.636, 12.806], [3.881, 2.49, 10.062], [4.82, 10.1, 5.814], [6.773, 6.34, 7.212], [7.978, 3.918, 11.347], [10.047, 7.74, 9.578], [9.26, 3.594, 5.728], [5.319, 1.043, 6.304], [2.638, 3.072, 9.14], [2.23, 0.848, 13.612], [4.761, 3.528, 10.93], [9.29, 6.03, 7.41], [9.034, 8.709, 5.7], [0.013, 8.662, 5.051], [8.076, 6.075, 6.328], [2.578, 8.879, 5.39], [1.52, 6.485, 5.302], [8.101, 0.973, 5.803], [3.949, 10.147, 15.095], [3.096, 9.349, 11.168], [9.415, 6.455, 10.307], [0.211, 1.428, 10.88], [3.565, 8.89, 7.82], [4.25, 2.17, 5.908], [1.303, 8.994, 15.062], [4.712, 9.902, 11.393], [6.845, 5.281, 23.036], [0.25, 1.799, 20.965], [4.132, 5.518, 23.136], [4.545, 9.297, 19.21], [9.671, 1.725, 14.089], [-0.014, 7.28, 19.777], [6.233, 0.446, 13.995], [4.249, 1.616, 23.176], [8.156, 0.167, 23.178], [2.419, 8.97, 12.54], [7.269, 3.629, 19.925], [1.432, 7.12, 18.357], [-0.028, 7.273, 16.886], [6.914, 7.209, 22.35], [1.35, 3.474, 21.567], [5.211, 7.231, 23.569], [10.43, 3.399, 23.156], [8.329, 1.145, 20.768], [8.079, 10.469, 15.736], [9.476, 5.318, 16.248], [10.484, 4.998, 18.214], [9.583, 8.864, 15.948], [8.289, 1.708, 18.142], [7.807, 7.721, 15.735], [9.507, 8.989, 22.972], [2.332, 3.839, 19.791], [1.558, 3.712, 17.888], [6.033, 0.241, 19.638], [6.44, 2.091, 18.815], [7.973, 7.967, 23.743], [8.26, 6.091, 21.205], [9.123, 5.018, 22.73], [5.64, 1.865, 21.743], [1.867, 0.078, 17.911], [2.663, 2.025, 22.094], [4.843, 5.306, 21.322], [5.077, 7.073, 18.894], [2.278, 4.931, 22.573], [2.927, 10.408, 23.336], [8.432, 8.922, 21.261], [6.334, 3.787, 21.588], [5.439, 5.859, 16.138], [3.382, 9.518, 20.947], [0.582, 1.932, 18.215], [10.206, 6.678, 23.216], [4.122, 8.845, 22.806], [6.388, 7.094, 17.173], [9.718, 0.8, 19.26], [4.58, 3.566, 23.651], [5.44, 10.426, 23.296], [7.968, 3.206, 22.634], [8.177, 1.436, 11.833], [2.48, 6.607, 20.159], [9.21, 5.864, 19.501], [3.662, 0.48, 18.519], [9.334, 1.71, 22.513], [1.736, 0.814, 16.016], [0.155, 0.261, 23.123], [8.136, 3.882, 16.051], [5.953, 0.008, 15.918], [6.776, 0.026, 21.67], [3.983, 5.387, 19.314], [2.955, 3.248, 16.638], [2.826, 7.259, 23.032], [1.636, 0.129, 21.602], [2.629, 5.617, 17.773], [1.242, 6.736, 21.824], [5.747, 8.68, 21.403], [0.974, 10.266, 19.711], [10.431, 4.94, 21.089], [0.784, 8.705, 21.939], [5.054, 3.773, 18.587], [8.021, 6.153, 17.935], [4.401, 1.083, 13.11], [9.733, 6.115, 14.472], [9.975, 2.824, 12.249], [8.256, 0.094, 13.452], [3.844, 4.252, 12.011], [2.02, 2.714, 14.755], [5.709, 9.067, 17.321], [9.455, 8.856, 13.87], [8.048, 7.159, 13.455], [6.68, 5.884, 12.486], [9.258, 2.086, 16.167], [0.85, 7.549, 13.209], [5.035, 3.717, 16.136], [5.745, 4.61, 10.247], [5.908, 1.724, 16.867], [2.63, 8.68, 18.086], [10.091, 10.068, 17.537], [0.349, 3.734, 16.025], [4.144, 2.794, 14.365]]}, "notes_on_the_results": {"known_limit": "Where our DFT code holds a lanthanide's 4f shell in the core, it uses pslibrary's PAW files with an added f projector. That projector was set by agreement with VASP, so a repeat in VASP isn't wholly independent. "}, "run_times": ["melt and quench of 2 cells with the learned potential PET-MAD, 64 runs (164 atoms): 1,967 to 5,433 s each on 4 vCPUs (AMD EPYC, Intel Xeon).", "r²SCAN relaxation in our DFT code, 128 runs (164 atoms): 155 to 978 s each on 16 vCPUs (AMD EPYC, Intel Xeon).", "HSE06 single point in our DFT code, 4 runs (164 atoms): 608 to 1,750 s each on 16 vCPUs (AMD EPYC, Intel Xeon)."]}